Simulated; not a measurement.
{"formula": "CuCoMnSe3", "space_group": "P2_1/m", "property": "orbital make-up of the electronic states", "method": {"name": "r²SCAN+rVV10, with Löwdin's projections of the states", "program": "our DFT code", "known_error": "In our tests on 61 crystals, our DFT code and VASP agreed within 0.05 eV on a centre and 1 point on a share nine times in ten, but another choice of orbitals often changes a share by 10 to 60% of itself, and typically moves a centre by 0.1 eV, or by 0.3 for an early metal's d and 0.7 for a metal's p."}, "notes": ["Our DFT code projects the states on free atoms' orbitals, made orthogonal by Löwdin's method, and our own script averages over energy, so counts and shares are approximate.", "A shell's centre is the mean energy of the middle 80% of its filled states, over all its element's atoms, and its marks are the means around their 10% and 90% points. Its count includes its share of the bonds, so a formally empty shell has one too.", "Energies are from the Fermi level, and states are counted down to −12 eV, or −17 for Se 4p. A shell may have gaps between its marks, so its centre is a mean and needn't be a level. Weight in a distant band can pull a mark far out, and the centre too.", "Densities of states are of both spins, and are converged to about 5%, except beside narrow peaks and in dips. Those at the Fermi level are averaged over about 0.1 eV, so beside a steep edge they take in its tail.", "The rest of the states lies in shells that aren't named, such as most elements' outer s, or in no orbital, as between the atoms. Most metals' empty p shells aren't projected on, so their neighbours' counts and shares take in part of that weight.", "These states are calculated without spin–orbit coupling, which would split Se 4p.", "The remaining notes are on the crystal's structure and ground state.", "Without a U, r²SCAN+rVV10 can turn an insulating sulfide or selenide with moments into a metal, as r²SCAN did GaV₄S₈ in our tests, though most such metals had no gap in HSE06 either.", "r²SCAN+rVV10 can give a metal moments that are too large, or that the real one lacks, and can choose the wrong order."], "caution": "The crystal's structure or ground state is in some doubt; see the notes after the results.", "values": {"filled_shells": {"Cu 3d": {"electrons_per_atom": 9.6, "centre_eV": -2.69, "lower_mark_eV": -4.1, "upper_mark_eV": -1.1}, "Co 3d": {"electrons_per_atom": 7.6, "centre_eV": -2.9, "lower_mark_eV": -5.0, "upper_mark_eV": -0.8}, "Mn 3d": {"electrons_per_atom": 5.4, "centre_eV": -3.08, "lower_mark_eV": -4.7, "upper_mark_eV": -1.1}, "Se 4p": {"electrons_per_atom": 4.6, "centre_eV": -3.32, "lower_mark_eV": -5.6, "upper_mark_eV": -0.7}}, "states_at_the_fermi_level_per_eV_per_atom": 0.32, "mean_states_per_eV_per_atom_in_ranges_from_the_fermi_level": {"−1.5 to 0 eV": 0.8, "−0.3 to 0 eV": 0.48, "0 to 0.3 eV": 0.28, "0 to 1.5 eV": 0.39}, "shares_at_the_fermi_level_percent": {"Se 4p": 48, "Co 3d": 24, "Cu 3d": 15, "Mn 3d": 8, "the rest": 4}, "states_at_the_fermi_level_per_eV_per_atom_of_its_element": {"Cu 3d": 0.29, "Co 3d": 0.46, "Mn 3d": 0.16, "Se 4p": 0.31}}, "structure": {"cell": {"a": 6.942, "b": 3.623, "c": 9.7, "beta": 101.91}, "sites": [["Cu", "2e", 0.088, 0.25, 0.0831], ["Co", "2e", 0.5476, 0.25, 0.4233], ["Mn", "2e", 0.7351, 0.25, 0.705], ["Se", "2e", 0.0801, 0.25, 0.8298], ["Se", "2e", 0.2274, 0.25, 0.4942], ["Se", "2e", 0.4421, 0.25, 0.1809]], "relaxed_in": "r²SCAN+rVV10", "starting_structure": "a calculated one from the Open Quantum Materials Database"}, "ground_state": {"method": "r²SCAN+rVV10", "program": "our DFT code", "energy_above_hull_meV_per_atom": 133, "magnetic_order": "ferrimagnetic", "kind_of_order_is_decided_in_this_method": false}, "notes_on_the_results": {"notes": ["Within 1.5 eV of the Fermi level the density of states, per eV and atom and averaged over about 0.1 eV, is highest (1.10) at −0.80 eV. Within 1.5 eV of the Fermi level it is lowest (0.24) at +1.45 eV.", "The remaining notes are on the crystal's structure and ground state.", "The magnetic order is undecided, since the lowest states are too close to rank with confidence."]}, "run_times": {"this_property": ["Our DFT code, r²SCAN+rVV10 single point with density of states (12 atoms, 240 k-points, 1,260-point k-mesh for the density of states, spin-polarised): 2.5 min on 16 vCPUs (AMD EPYC)."]}}